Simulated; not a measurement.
{"property": "hyperfine couplings of a paramagnetic defect, as ESR and ENDOR would see them", "host": "β-Si₃N₄", "formula": "Si3N4", "defect": "C on a site of N next to P on a site of Si", "symbol": "C_N–P_Si", "charge": -1, "spin_S": "1/2", "lies_on": "site 2 of N's 2 kinds (3 Si at a mean 1.74 Å in the crystal)", "method": "Every coupling is calculated by DFT, and not measured, in the plane-wave PAW program VASP 6.6.1 (a patched build), with the tensors as in Szász, Hornos, Marsman and Gali (Phys. Rev. B 88, 075202). Each is under its method's name: the screened hybrid HSE06; DD-PBE0, an unscreened hybrid with a share of 1/ε∞ = 0.248 of exact exchange (with ε∞ from r²SCAN in our DFT code); the meta-GGA r²SCAN; or the GGA PBEsol. With less exact exchange a trapped carrier tends to spread further. The cell has 168 sites, on r²SCAN's lattice from our DFT code, with the Γ point alone, a cutoff of 400 eV and the PAW files C, N, P_GW and Si_GW. The starting structure and the spin came from an earlier search over sites, shapes and spins, in r²SCAN and HSE06 in our DFT code. HSE06 relaxed it at that spin, aiming at forces under 0.05 eV/Å. Each method was then made self-consistent at that one structure and spin, from HSE06's orbitals. The contact term includes VASP's perturbative term for the core's polarisation at C and N, which VASP finds with a GGA's potential in every method. It leaves out the frozen core's polarisation at P and Si. The calculation is scalar-relativistic, with no spin–orbit coupling, and so has no g shift and no orbital term. It has no vibrations either. Nuclear spins, moments and abundances are from EasySpin's table, after Stone (IAEA INDC(NDS)-0658 and 0650).", "lab_check": "For nuclei other than transition-metal guests' own, the method passed its check against 73 measured couplings of 45 centres: HSE06's median error in a coupling's size was 7%, with 65 within 30%. DD-PBE0's was 7%, r²SCAN's 10% and PBEsol's 19%. HSE06's median error in 16 measured quadrupole couplings' sizes was 8%, and 58 of 71 centres had the point group of their source's model. Signs weren't checked, and many of the measured values were read from abstracts or from others' tables. Another 8 measured centres have no finished calculation.", "known_error": "In tests in HSE06 on a few centres, the largest coupling of the atom with the most spin changed by up to 7% in a cell twice as large (5 centres, in SiC, AlN, Si₃N₄ and HfO₂), by up to 3% with a higher cutoff and finer grids (9 centres), and by under 1% when relaxed further (10). In the first two of those tests, weaker couplings changed by up to 11% and 6%. All of those were at the Γ point. For five more centres in smaller cells of InGaZnO₄, In₂O₃ and ZnO, three of them at a mean-value point, the higher cutoff and finer grids changed none by over 4%. In narrower gaps the spin reaches further, and the errors are larger: for Se⁺ in Si, in PBEsol, 512 sites on a mesh changed the nearest Si's coupling by about 20%, and a weaker one by over a factor of two. Each PAW file was tested on a few small radicals or free ions, against all-electron X2C in PySCF in the same functional, with the coupling's operator by our own code. Each isotope below has VASP's error in a for the worst test with s-like spin, and for the worst with pure p or d spin, whose a comes from polarisation alone, where there was such a test. Those errors are percentages of the all-electron HSE06 value, and a positive one lies on the side away from zero. With p or d spin, much of r²SCAN's and PBEsol's difference from HSE06 in a is this error in the core's treatment, so b and the atoms' spins compare the functionals more fairly. The field gradients weren't tested in that way. Quadrupole couplings of B, Zn, Ga, Ge and In may be somewhat off. Searching 61 defects again, with three times the random moves, found a lower state at 7 of their 183 stable charges (4%).", "definitions": "Couplings are for H = S·A·I, with the state's whole spin S, and include the sign of the isotope's magnetic moment. The isotropic part a is the contact term. The axial part b is half of the dipolar principal value of largest size, so an axial tensor has a + 2b along its axis and a − b across it. At g = 2, 28.0 MHz splits a line by 1 mT. Vzz is the electric field gradient's principal value of largest size, and η is |Vxx − Vyy|/|Vzz|. In the methods other than HSE06, b and Vzz are from the principal values whose axes lie nearest to HSE06's. An atom's spin is the net spin, in electrons, of all the space that is nearer to it than to any other atom, so a vacancy's is shared among its neighbours. The parts by angular momentum are those within its PAW sphere, which misses much of a diffuse orbital and can take in some of a neighbour's. Places are in Å from the defect's middle. They and the axes are in the Cartesian frame of the primitive cell below. A small v is a vacancy.", "notes": ["In the search this charge was never the lowest, at any Fermi level in the gap, so it would be seen only out of equilibrium, as after light or irradiation."], "structure_in_HSE06": {"in_words": "One C lies on a 3-fold site of N, with 1 P at 1.71 Å and 2 Si at 1.78 Å. One P lies on a 4-fold site of Si, with 1 C at 1.71 Å and 3 N at 1.73 to 1.82 Å. Those two atoms are 1.71 Å apart.", "atoms_as_element_x_y_z_spin": ["C -0.13 0.85 0.00 0.02", "P 0.13 -0.85 0.00 0.40", "N -1.48 -1.46 0.00 0.02", "Si -0.17 1.87 -1.46 0.01", "Si -0.17 1.87 1.46 0.01", "N 0.85 -1.21 -1.63 0.16", "N 0.85 -1.21 1.63 0.16"]}, "spin_on_all_atoms_by_element": {"HSE06": {"C": 0.02, "N": 0.42, "P": 0.4, "Si": 0.16}, "DD-PBE0": {"C": 0.02, "N": 0.42, "P": 0.4, "Si": 0.16}, "r²SCAN": {"C": 0.02, "N": 0.42, "P": 0.4, "Si": 0.16}, "PBEsol": {"C": 0.03, "N": 0.42, "P": 0.36, "Si": 0.2}}, "isotopes": {"³¹P": {"I": "1/2", "γ/2π_MHz/T": 17.251, "natural_abundance_percent": 100.0, "tests_on_radicals": {"with s-like spin": {"all_electron_a_in_HSE06_MHz": 1159, "VASP's_error_percent": {"HSE06": 2, "r²SCAN": -4, "PBEsol": 3}}, "with pure p spin": {"all_electron_a_in_HSE06_MHz": 131, "VASP's_error_percent": {"HSE06": 14, "r²SCAN": -21, "PBEsol": 31}}, "VASP's_error_in_b_in_HSE06_percent": -1}}, "¹³C": {"I": "1/2", "γ/2π_MHz/T": 10.708, "natural_abundance_percent": 1.07, "tests_on_radicals": {"with s-like spin": {"all_electron_a_in_HSE06_MHz": 288, "VASP's_error_percent": {"HSE06": 1, "r²SCAN": 9, "PBEsol": 5}}, "with pure p spin": {"all_electron_a_in_HSE06_MHz": 83.2, "VASP's_error_percent": {"HSE06": 5, "r²SCAN": 40, "PBEsol": 19}}, "VASP's_error_in_b_in_HSE06_percent": 3}}, "¹⁴N": {"I": "1", "γ/2π_MHz/T": 3.078, "Q_barn": 0.02044, "natural_abundance_percent": 99.632, "tests_on_radicals": {"with s-like spin": {"all_electron_a_in_HSE06_MHz": 127, "VASP's_error_percent": {"HSE06": 2, "r²SCAN": 13, "PBEsol": 5}}, "with pure p spin": {"all_electron_a_in_HSE06_MHz": 26.2, "VASP's_error_percent": {"HSE06": 6, "r²SCAN": 67, "PBEsol": 22}}, "VASP's_error_in_b_in_HSE06_percent": 3}}, "²⁹Si": {"I": "1/2", "γ/2π_MHz/T": -8.465, "natural_abundance_percent": 4.6832, "tests_on_radicals": {"with s-like spin": {"all_electron_a_in_HSE06_MHz": -416, "VASP's_error_percent": {"HSE06": 1, "r²SCAN": -5, "PBEsol": 2}}, "with pure p spin": {"all_electron_a_in_HSE06_MHz": -145, "VASP's_error_percent": {"HSE06": 3, "r²SCAN": -15, "PBEsol": 8}}, "VASP's_error_in_b_in_HSE06_percent": -1}}}, "about_the_shells": "No symmetry was imposed on the runs. The approximate point group has those of the crystal's operations that keep the nearby atoms within 0.07 Å (0.2 Å in a flexible network, if its bonds match), and the main spins and their couplings within 15%, in HSE06 or on a mesh if one was run. Spins and tensors are averaged over it, since the supercell and its k-point often have less symmetry than the defect. Where they split like nuclei by more than that, the group found is too low. A shell is the nuclei of one element that lie about as far from the defect's middle and whose principal values match within about 5% of the largest, by symmetry or by chance. Its values are their mean, and its place, neighbours and axis are those of one of them. Only the defect's own atoms, those with the most spin and the most strongly coupled are given, and none that lies nearly as close to the defect's image in the next cell. The values are for one frozen structure, whose spin can be gathered on fewer atoms than ESR finds. A real centre that hops or tunnels between like distortions shows their average, and one on another of the host's sites may differ.", "approximate_point_group": "Cs", "shells": [{"nucleus": "³¹P", "count": 1, "role": "the defect's own and the one with the most spin in HSE06", "place_Å": "0.13 -0.85 0.00", "neighbours": "1 C at 1.71 Å and 3 N at 1.73 to 1.82 Å", "spin_on_each_atom": {"HSE06": 0.401, "DD-PBE0": 0.401, "r²SCAN": 0.404, "PBEsol": 0.357}, "spin_in_its_sphere_in_HSE06": {"s": 0.127, "p": 0.143, "d": 0.036}, "isotropic_a_MHz": {"HSE06": 2885, "DD-PBE0": 2888, "r²SCAN": 2903, "PBEsol": 2671}, "axial_b_MHz": {"HSE06": 112, "DD-PBE0": 112, "r²SCAN": 112, "PBEsol": 91.6}, "principal_values_in_HSE06_MHz": [3110, 2797, 2750], "axis_of_b_in_HSE06": "0.71 -0.70 0.00"}, {"nucleus": "¹³C", "count": 1, "role": "the defect's own", "place_Å": "-0.13 0.85 0.00", "from_the_nearest_atom_with_the_most_spin_Å": 1.71, "neighbours": "1 P at 1.71 Å and 2 Si at 1.78 Å", "spin_on_each_atom": {"HSE06": 0.019, "DD-PBE0": 0.019, "r²SCAN": 0.017, "PBEsol": 0.025}, "spin_in_its_sphere_in_HSE06": {"s": -0.001, "p": 0.006}, "isotropic_a_MHz": {"HSE06": -5.67, "DD-PBE0": -5.71, "r²SCAN": -6.23, "PBEsol": -4.23}, "core's_part_of_a_in_HSE06_MHz": -1.52, "axial_b_MHz": {"HSE06": 1.92, "DD-PBE0": 1.92, "r²SCAN": 1.85, "PBEsol": 2.19}, "principal_values_in_HSE06_MHz": [-7.8, -7.39, -1.84], "axis_of_b_in_HSE06": "0.91 -0.42 0.00"}, {"nucleus": "¹⁴N", "count": 2, "place_Å": "0.85 -1.21 -1.63", "from_the_nearest_atom_with_the_most_spin_Å": 1.82, "neighbours": "2 Si at 1.68 to 1.71 Å and 1 P at 1.82 Å", "spin_on_each_atom": {"HSE06": 0.159, "DD-PBE0": 0.159, "r²SCAN": 0.156, "PBEsol": 0.145}, "spin_in_its_sphere_in_HSE06": {"s": 0.031, "p": 0.075}, "isotropic_a_MHz": {"HSE06": 97.7, "DD-PBE0": 97.9, "r²SCAN": 100, "PBEsol": 87.0}, "core's_part_of_a_in_HSE06_MHz": -4.06, "axial_b_MHz": {"HSE06": 5.95, "DD-PBE0": 5.98, "r²SCAN": 5.93, "PBEsol": 5.27}, "principal_values_in_HSE06_MHz": [110, 92.1, 91.4], "axis_of_b_in_HSE06": "-0.28 -0.13 0.95", "quadrupole_coupling_eQVzz/h_MHz": {"HSE06": -2.49, "DD-PBE0": -2.49, "r²SCAN": -2.43, "PBEsol": -2.38}, "η_in_HSE06": 0.51}, {"nucleus": "²⁹Si", "count": 2, "place_Å": "0.01 -0.72 -3.00", "from_the_nearest_atom_with_the_most_spin_Å": 3.0, "neighbours": "4 N at 1.68 to 1.74 Å", "spin_on_each_atom": {"HSE06": 0.044, "DD-PBE0": 0.044, "r²SCAN": 0.045, "PBEsol": 0.046}, "spin_in_its_sphere_in_HSE06": {"s": 0.009, "p": 0.016, "d": 0.008}, "isotropic_a_MHz": {"HSE06": -89.8, "DD-PBE0": -89.8, "r²SCAN": -93.4, "PBEsol": -94.3}, "axial_b_MHz": {"HSE06": -6.4, "DD-PBE0": -6.4, "r²SCAN": -6.59, "PBEsol": -6.2}, "principal_values_in_HSE06_MHz": [-103, -83.8, -82.9], "axis_of_b_in_HSE06": "0.87 -0.34 0.37"}, {"nucleus": "²⁹Si", "count": 1, "place_Å": "-2.86 -0.37 0.00", "from_the_nearest_atom_with_the_most_spin_Å": 3.02, "neighbours": "4 N at 1.74 to 1.77 Å", "spin_on_each_atom": {"HSE06": 0.008, "DD-PBE0": 0.008, "r²SCAN": 0.009, "PBEsol": 0.009}, "spin_in_its_sphere_in_HSE06": {"s": 0.003, "p": 0.003}, "isotropic_a_MHz": {"HSE06": -29.9, "DD-PBE0": -29.7, "r²SCAN": -33.4, "PBEsol": -34.6}, "axial_b_MHz": {"HSE06": -1.31, "DD-PBE0": -1.32, "r²SCAN": -1.33, "PBEsol": -1.08}, "principal_values_in_HSE06_MHz": [-32.5, -28.6, -28.5], "axis_of_b_in_HSE06": "-0.63 0.78 0.00"}, {"nucleus": "²⁹Si", "count": 2, "place_Å": "0.02 -0.73 -5.86", "from_the_nearest_atom_with_the_most_spin_Å": 5.87, "neighbours": "4 N at 1.71 to 1.74 Å", "spin_on_each_atom": {"HSE06": 0.006, "DD-PBE0": 0.006, "r²SCAN": 0.007, "PBEsol": 0.009}, "spin_in_its_sphere_in_HSE06": {"s": 0.002, "p": 0.002, "d": 0.001}, "isotropic_a_MHz": {"HSE06": -15.9, "DD-PBE0": -15.7, "r²SCAN": -18.6, "PBEsol": -22.9}, "axial_b_MHz": {"HSE06": -0.86, "DD-PBE0": -0.85, "r²SCAN": -0.97, "PBEsol": -1.08}, "principal_values_in_HSE06_MHz": [-17.6, -15.1, -15.0], "axis_of_b_in_HSE06": "0.77 -0.40 0.50"}, {"nucleus": "²⁹Si", "count": 2, "place_Å": "2.41 -1.89 -1.48", "from_the_nearest_atom_with_the_most_spin_Å": 2.91, "neighbours": "4 N at 1.71 to 1.75 Å", "spin_on_each_atom": {"HSE06": 0.009, "DD-PBE0": 0.009, "r²SCAN": 0.008, "PBEsol": 0.012}, "spin_in_its_sphere_in_HSE06": {"s": 0.001, "p": -0.001, "d": 0.002}, "isotropic_a_MHz": {"HSE06": -12.2, "DD-PBE0": -12.2, "r²SCAN": -12.7, "PBEsol": -17.5}, "axial_b_MHz": {"HSE06": -0.46, "DD-PBE0": -0.46, "r²SCAN": -0.45, "PBEsol": -0.35}, "principal_values_in_HSE06_MHz": [-13.1, -12.1, -11.4], "axis_of_b_in_HSE06": "-0.61 0.37 0.70"}, {"nucleus": "¹⁴N", "count": 1, "place_Å": "-1.48 -1.46 0.00", "from_the_nearest_atom_with_the_most_spin_Å": 1.73, "neighbours": "1 P at 1.73 Å and 2 Si at 1.73 to 1.75 Å", "spin_on_each_atom": {"HSE06": 0.02, "DD-PBE0": 0.02, "r²SCAN": 0.019, "PBEsol": 0.021}, "spin_in_its_sphere_in_HSE06": {"s": 0.003, "p": 0.003}, "isotropic_a_MHz": {"HSE06": 10.3, "DD-PBE0": 10.3, "r²SCAN": 11.9, "PBEsol": 10.6}, "core's_part_of_a_in_HSE06_MHz": -0.03, "axial_b_MHz": {"HSE06": 0.71, "DD-PBE0": 0.71, "r²SCAN": 0.66, "PBEsol": 0.68}, "principal_values_in_HSE06_MHz": [11.8, 9.75, 9.49], "axis_of_b_in_HSE06": "0.99 0.15 0.00", "quadrupole_coupling_eQVzz/h_MHz": {"HSE06": -2.84, "DD-PBE0": -2.84, "r²SCAN": -2.81, "PBEsol": -2.64}, "η_in_HSE06": 0.66}], "agreement_between_methods": {"about": "Each is against HSE06. The overlap is 1 − Σ|s − s′|/Σ(|s| + |s′|) over all atoms, and is 1 where their spins are the same. The counts and the mean are over the shells above that have a principal value of 5 MHz or more in HSE06, and the mean is of the changes' sizes, in the principal value whose axis lies nearest to that of HSE06's largest. DD-PBE0 has nearly HSE06's share of exact exchange in this host, so their agreement is little test.", "DD-PBE0": {"overlap_of_the_atoms'_spins": 1.0, "shells_with_the_same_sign_of_a": "8 of 8", "same_strongest_shell": true, "mean_change_in_the_largest_principal_value_percent": 0}, "r²SCAN": {"overlap_of_the_atoms'_spins": 0.98, "shells_with_the_same_sign_of_a": "8 of 8", "same_strongest_shell": true, "mean_change_in_the_largest_principal_value_percent": 7}, "PBEsol": {"overlap_of_the_atoms'_spins": 0.93, "shells_with_the_same_sign_of_a": "8 of 8", "same_strongest_shell": true, "mean_change_in_the_largest_principal_value_percent": 17}}, "host_crystal": {"space_group": "P6_3/m", "primitive_cell_Å": ["0.0000 0.0000 -2.9061", "3.8027 -6.5865 0.0000", "-7.6055 0.0000 0.0000"], "supercell_matrix": [[0, 2, 1], [0, 1, -1], [-4, -1, 0]], "nearest_image_Å": 13.2}, "run_times": ["a rough start in PBEsol or PBEsol+U, an HSE06 relaxation, and the couplings in HSE06 and then in the three other methods, in VASP (168 atoms): 3,738 s on 16 vCPUs (Intel Xeon)."]}